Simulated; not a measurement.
{"formula": "Ag2ZrTeO6", "space_group": "R-3", "property": "lattice thermal conductivity", "of": {"temperature_K": 300}, "method": {"name": "the phonons' Boltzmann equation with three-phonon, four-phonon and isotope scattering, and wave-like tunnelling between branches, on forces from r²SCAN", "program": "The DFT code, phono3py 4.13 and FourPhonon 1.3, with our own scripts for the force constants", "known_error": "In our test of r²SCAN near 300 K on 44 crystals that are bonded in three dimensions, it lay typically 13% above single crystals' measured values and 50% above polycrystals', and one in ten was off by a factor of 2."}, "notes": ["The crystal is taken as perfectly ordered, and any mixing of its elements on one kind of site, as in a solid solution, would usually lower the conductivity, and greatly if their masses differ widely.", "The conductivity is a mean over directions, for the perfect lattice as it is at 0 K, whether or not that survives to this temperature.", "The force constants were fitted to the forces in 142 randomly displaced supercells, with Born charges found by perturbation theory with r²SCAN.", "The strongest bonds set the cubic forces' share, which says little of a loosely held atom.", "The carriers' medians are weighted by the heat that each mode carries, and that of the free path needn't be the product of the other two. These medians follow whichever modes still carry the heat, so more scattering can raise them.", "Branches are counted from the lowest at each wavevector.", "The phonons' mesh has 729 wavevectors, and a listed mode's share of the heat is that of all its equivalent wavevectors together. The modes nearest Γ also stand for the longer waves that the mesh misses, so their shares, and those of the lowest frequencies, depend on the mesh. The four-phonon rates are sampled at random, so the lifetime and share of a mode that is scattered mostly that way can be far off.", "Tunnelling between branches is in the conductivity, and is left out of the shares of the heat and of the medians.", "Wavevectors q are in the reciprocal axes of the conventional cell.", "The values leave out spin–orbit coupling.", "The remaining notes are on the crystal's structure and ground state.", "r²SCAN puts Cu's and Ag's filled d levels too high, so such a compound's gap is typically 0.8 to 1.5 eV too narrow, and can close."], "values": {"conductivity_W_per_m_K": 4.0, "conductivity_by_axis_W_per_m_K": {"a": 3.9, "b": 3.9, "c": 4.1}, "isotopically_pure_conductivity_W_per_m_K": 4.0, "conductivity_in_100_nm_grains_W_per_m_K": 3.3, "frequency_below_which_heat_is_carried_in_100_nm_grains_cm-1": {"50%": 122, "90%": 239}, "percent_of_heat_by_the_lowest_three_branches_in_100_nm_grains": 37, "lattice_thermal_diffusivity_mm2_per_s": 1.5, "isochoric_heat_capacity_MJ_per_m3_K": 2.71, "heat_carriers": {"median_free_path_nm": 7.6, "median_speed_km_per_s": 2.7, "median_lifetime_ps": 3.4, "percent_of_heat_capacity_that_carries_half_the_heat": 2.7}, "frequency_below_which_heat_is_carried_cm-1": {"50%": 87, "90%": 210}, "percent_of_heat_by_frequency_cm-1": {"0 to 50": 34, "50 to 100": 18, "100 to 150": 23, "150 to 200": 14, "200 to 250": 4, "250 to 300": 2, "300 to 350": 1, "over 350": 5}, "percent_of_heat_by_branch": {"1": 14, "2": 19, "3": 15, "4": 2, "5": 1, "6": 1, "7 to 30": 49}, "modes_that_carry_the_most_heat": [{"branch": 3, "at": "q = (1/9, 0, 0)", "equivalent_wavevectors": 6, "frequency_cm-1": 48, "speed_km_per_s": 5.7, "lifetime_ps": 14, "percent_of_heat": 6.3}, {"branch": 2, "at": "q = (0, 1/9, 1/3)", "equivalent_wavevectors": 6, "frequency_cm-1": 33, "speed_km_per_s": 2.7, "lifetime_ps": 44, "percent_of_heat": 4.0}, {"branch": 2, "at": "q = (1/9, 0, 0)", "equivalent_wavevectors": 6, "frequency_cm-1": 26, "speed_km_per_s": 3.3, "lifetime_ps": 23, "percent_of_heat": 3.3}, {"branch": 3, "at": "q = (0, 0, 1/3)", "equivalent_wavevectors": 2, "frequency_cm-1": 45, "speed_km_per_s": 4.9, "lifetime_ps": 25, "percent_of_heat": 3.1}, {"branch": 1, "at": "q = (0, 1/9, 1/3)", "equivalent_wavevectors": 6, "frequency_cm-1": 32, "speed_km_per_s": 2.8, "lifetime_ps": 29, "percent_of_heat": 2.9}, {"branch": 1, "at": "q = (1/9, 0, 1/3)", "equivalent_wavevectors": 6, "frequency_cm-1": 33, "speed_km_per_s": 2.8, "lifetime_ps": 20, "percent_of_heat": 1.9}, {"branch": 3, "at": "q = (1/9, 0, 1/3)", "equivalent_wavevectors": 6, "frequency_cm-1": 60, "speed_km_per_s": 4.3, "lifetime_ps": 7.6, "percent_of_heat": 1.7}, {"branch": 2, "at": "q = (0, 2/9, 1/3)", "equivalent_wavevectors": 6, "frequency_cm-1": 49, "speed_km_per_s": 2.5, "lifetime_ps": 22, "percent_of_heat": 1.3}], "heat_capacity_weighted_anharmonic_linewidth_percent_of_frequency": 2.8, "cubic_forces_at_classical_thermal_displacements_percent_of_harmonic": 15, "four_phonon_percent_of_heat_carrying_phonons_scattering": 18, "tunnelling_percent_of_conductivity": 10}, "structure": {"cell": {"a": 5.553, "c": 13.817}, "sites": [["Ag", "6c", 0, 0, 0.2497], ["Zr", "3a", 0, 0, 0], ["Te", "3b", 0, 0, 0.5], ["O", "18f", 0.0159, 0.438, 0.2467]], "relaxed_in": "r²SCAN", "starting_structure": "a calculated one, made by putting other elements into a structure from the Materials Project or the Crystallography Open Database and relaxing it with the learned potential PET-OMat"}, "ground_state": {"method": "r²SCAN", "program": "dft", "energy_above_hull_meV_per_atom": 2, "magnetic_order": "none"}, "notes_on_the_results": {"notes": ["The conductivity would be 25% higher without four-phonon scattering, and 1% lower in the relaxation-time approximation.", "Our own correction for the longest sound waves, which phono3py's mesh samples poorly, gives 10% of the conductivity.", "The grains' walls are taken to scatter every phonon. The conductivity in grains includes 0.38 W/(m K) of tunnelling, which was calculated again with the walls' scattering added to the modes' widths.", "Tunnelling isn't calculated again for the mean values without four-phonon scattering and with one isotope of each element, but is held at 0.38 W/(m K).", "By the fitted force constants, the lowest optical mode at Γ is 73 cm⁻¹, moving the atoms mostly along c, with 100% of its kinetic energy on Ag; and the lowest mode of the waves that double the cell, at q = (0, 1/2, 1), is 64 cm⁻¹, moving the atoms mostly along c, with 96% of its kinetic energy on Ag. A mode can be low because its atoms are heavy, so these shares needn't show which atom is held most loosely.", "A separate calculation of its harmonic spectrum, by frozen waves, found no imaginary mode at its own wavevectors."]}, "run_times": {"this_property": ["Drawing of randomly displaced supercells: 1 s on 4 vCPUs (AMD EPYC).", "r²SCAN single point, 116 runs: from 12 s (30 atoms, 12 k-points) to 33 s (40 atoms, 12 k-points) on 4 vCPUs (AMD EPYC), summing to 40 min.", "r²SCAN single point, 30 runs (50 atoms): from 8 s to 11 s (both of those: 9 k-points) on 16 vCPUs (AMD EPYC), summing to 4.5 min.", "r²SCAN DFPT permittivity and Born charges with their ground state (10 atoms, 5×5×5 k-mesh, further k-points of its own for the field's response): 17 s on 16 vCPUs (AMD EPYC).", "phono3py and FourPhonon, phonon Boltzmann transport with three-phonon scattering and randomly sampled four-phonon processes, after a fit of force constants to given forces (10 atoms, 729 three-phonon q-points): 3.3 min on 16 vCPUs (AMD EPYC).", "Together these used 4.9 vCPU-hours."]}}